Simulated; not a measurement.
{"formula": "Ca2MgCrN4", "space_group": "Pmn2_1", "property": "effective masses", "method": {"name": "r²SCAN without spin–orbit coupling or phonons, as the bare bands' conductivity masses, averaged over each edge's carriers at 300 K", "program": "The DFT code and BoltzTraP2 26.3.1"}, "notes": ["A carrier's mass is the harmonic mean over directions.", "The distance to the next band is the least at one k-point, among the states within 0.1 eV of the edge.", "Coordinates of k are in the reciprocal axes of the conventional cell.", "The remaining notes are on the crystal's structure and ground state.", "The gap in r²SCAN is typically 20 to 30% too narrow, by our tests."], "caution": "Some of these results are doubtful; see the notes after them.", "values": {"electron_mass_mₑ": 3.7, "electron_masses_by_direction_mₑ": {"along a": 2.2, "along c": 4.9, "along b": 6.7}, "electron_density_of_states_mass_mₑ": 5.3, "effective_density_of_conduction_states_at_300_K_per_cm3": 3e+20, "conduction_bottom_at": "near k = (0, 0.5, 0.26)", "distance_to_the_next_conduction_band_eV": 0.06, "hole_mass_mₑ": 2.2, "hole_masses_by_direction_mₑ": {"along b": 1.7, "along c": 1.9, "along a": 4.4}, "hole_density_of_states_mass_mₑ": 2.3, "effective_density_of_valence_states_at_300_K_per_cm3": 8.6e+19, "valence_top_at": "zone-boundary point k = (0, 0.5, 0)", "distance_to_the_next_valence_band_eV": 0.14}, "structure": {"cell": {"a": 6.875, "b": 6.209, "c": 5.384}, "sites": [["Ca", "4b", 0.2487, 0.1888, 0], ["Mg", "2a", 0, 0.3427, 0.4864], ["Cr", "2a", 0, 0.6689, 0.9769], ["N", "2a", 0, 0.4212, 0.1163], ["N", "2a", 0, 0.6287, 0.6652], ["N", "4b", 0.2193, 0.8111, 0.0455]], "relaxed_in": "r²SCAN", "starting_structure": "a calculated one from the Alexandria database"}, "ground_state": {"method": "r²SCAN", "program": "dft", "energy_above_hull_meV_per_atom": 106, "magnetic_order": "none"}, "notes_on_the_results": {"on_the_method": {"known_error": "We have no test on bands as narrow as its electrons', whose masses depend strongly on the functional, and whose real carriers often hop as small polarons."}}, "run_times": {"this_property": ["r²SCAN single point with band energies, 3 runs (16 atoms, 48 k-points): from 12 s (bands at 1 k-point) to 27 s (bands at 54 k-points) on 4 vCPUs, summing to 60 s.", "r²SCAN single point with band energies, 4 runs (16 atoms, 48 k-points): from 11 s (bands at 163 k-points) to 27 s (bands at 320 k-points) on 16 vCPUs (AMD EPYC), summing to 83 s.", "BoltzTraP2, band interpolation and Boltzmann transport (16 atoms, 8 bands, 463 irreducible k-points): 17 s on 4 vCPUs (AMD EPYC).", "Together these used 27 vCPU-minutes."]}}